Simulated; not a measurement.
{"formula": "Zn2WO4", "space_group": "C2/c", "property": "self-trapping of a carrier as a small polaron", "of": {"carrier": "hole"}, "method": {"name": "r²SCAN supercell at one k-point, searched from several distortions in PBEsol, with the carrier's self-interaction avoided by taking its energy from an orbital of the distorted, neutral cell and its forces from a run with a twentieth of it", "program": "VASP 6.6.1, with our DFT code for the permittivities", "known_error": "In 34 cases in oxides and halides, of which only three were free holes, it agreed with measurement on whether a carrier traps itself."}, "notes": ["A starting distortion around a single atom was calculated for Zn and O, and for no other element. The valence-band top is mixed with Zn's 3d levels, which r²SCAN puts too high. That favours a free hole, so a hole that would trap itself may have been missed.", "The values leave out spin–orbit coupling.", "The remaining notes are on the crystal's structure and ground state.", "The gap in r²SCAN is typically 20 to 30% too narrow, by our tests."], "structure": {"cell": {"a": 7.924, "b": 10.906, "c": 4.787, "beta": 115.23}, "sites": [["Zn", "8f", 0.1433, 0.1192, 0.4662], ["W", "4e", 0, 0.6029, 0.25], ["O", "8f", 0.1522, 0.4502, 0.1577], ["O", "8f", 0.1512, 0.2948, 0.676]], "relaxed_in": "r²SCAN", "starting_structure": "a calculated one from the Open Quantum Materials Database"}, "values": {"trapping_energy_eV": 0.0}, "ground_state": {"method": "r²SCAN", "program": "our DFT code", "energy_above_hull_meV_per_atom": 92, "magnetic_order": "none"}, "notes_on_the_results": {"notes": ["The supercell has 70 atoms, and its images lie 10.2 Å apart. In that cell, at one mean-value k-point, away from Γ, VASP relaxed six starting distortions with PBEsol, in which none bound the hole, and then the likeliest of them with r²SCAN. In r²SCAN, at that k-point, the undistorted cell's highest filled orbital is 64% on Zn, 25% on O and 11% on W, counting only what lies within spheres about the atoms.", "No self-trapped hole was found. From the likeliest starting structure it spread too far to count as localised in both functionals, even when the forces that it exerts on the atoms were artificially increased. So the trapping energy is given as 0. A large polaron, wider than the cell, isn't ruled out."]}, "run_times": {"this_property": ["Our DFT code, r²SCAN single point (14 atoms, 60 k-points): 7 s on 4 vCPUs (AMD EPYC).", "Our DFT code, r²SCAN DFPT Γ-point phonons, permittivity and Born charges with their ground state (14 atoms, 144 k-points, further k-points of its own for the field's response): 2.7 min on 16 vCPUs (AMD EPYC)."]}}